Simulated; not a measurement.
{"formula": "Ti2GaC", "space_group": "P6_3/mmc", "property": "optical response and colour of a metal", "method": {"name": "r²SCAN", "program": "dft", "known_error": "In our tests on 21 metals, its reflectance near 633 nm missed the measured one by 4 percentage points in the median, but by 19 to 28 in copper, TiN and AuAl₂, and in an earlier test by 38 in VN."}, "notes": ["The spectrum is that of independent particles, without local fields or spin–orbit coupling. The free electrons' damping isn't calculated, but taken as 0.1 eV. The transitions between bands are smeared by 0.1 eV, and their lifetimes, which would smooth peaks and dips, are left out.", "A reflectance is a flat surface's at normal incidence, and the colour is that of its mirror reflection in daylight. They and ε are means over polarisations. The film is free-standing and has that mean ε, and the sunlight is AM1.5G. The sphere is far smaller than the wavelength, and a value for a range is a mean over photon energy.", "The lowest plasmon is taken as the first energy at which ε₁ rises through zero with an ε₂ under 2, or under 5 if that zero is sharp. The strongest peak of energy loss can lie far higher. Over 8 eV ε₁ often grazes zero, so the plasmon can be many eV wide, and another zero could have counted. Its energy hasn't been tested against measurement."], "values": {"unscreened_plasma_energy_of_free_electrons_eV": 3.89, "least_unscreened_plasma_energy_over_polarisations_eV": 1.95, "polarisation_of_plasmon_and_onset": "across c", "lowest_plasmon_eV": 16.62, "interband_onset_eV": null, "reflectance_percent": {"450 nm": 47, "550 nm": 50, "633 nm": 51, "650 nm": 51}, "permittivity_at_633_nm": {"ε1": 5.1, "ε2": 21}, "interband_ε2": {"0.5 eV": 26, "0.75 eV": 28, "1 eV": 21, "1.25 eV": 18, "1.5 eV": 20, "2 eV": 20, "3 eV": 14, "5 eV": 11}, "colour_CIELAB": {"L*": 76, "a*": -1, "b*": 3, "C*": 3}, "sunlight_absorbed_by_an_opaque_piece_percent": 48, "daylight_through_a_10_nm_film_percent": 23, "width_of_hyperbolic_range_eV": 0.0, "absorption_of_a_small_sphere_in_water_um2_per_um3": {"400 to 700 nm": 13, "700 to 1350 nm": 5.3}, "mean_interband_ε2_from_800_to_2500_nm": 22}, "structure": {"cell": {"a": 3.068, "c": 13.356}, "sites": [["Ti", "4f", "1/3", "2/3", 0.5855], ["Ga", "2c", "1/3", "2/3", 0.25], ["C", "2a", 0, 0, 0]], "relaxed_in": "r²SCAN", "starting_structure": "a calculated one from the Materials Project"}, "ground_state": {"method": "r²SCAN", "program": "dft", "energy_above_hull_meV_per_atom": 0, "magnetic_order": "none"}, "notes_on_the_results": {"notes": ["The free electrons' plasma energy is 3.89 eV (4.6 across c and 2.0 along c). The plasmon is given for light polarised across c, where the crystal conducts best. That polarisation's ε₁ first rises through zero at 1.19 eV, but with an ε₂ of 20 that is too damped to count as a plasmon. The lowest zero that is sharp, or has little loss, is the plasmon at 16.62 eV.", "Up to 8 eV, the mean ε₂ of the transitions between bands has local peaks of 22 at 1.8 eV and 17 at 4.4 eV. For light polarised across c, the ε₂ of the transitions between bands is already over 1 at 0.3 eV, the lowest energy that is looked at, so no onset is given. A clear window, in which it stays under 1 just above the plasmon, is looked for only where the plasmon lies under 5 eV.", "At 633 nm, depending on the polarisation, it reflects 50% across c and 52% along c, a contrast of 2 points.", "Between 0.5 and 5 eV, a small sphere of it in water absorbs with its most prominent peak at 3.96 eV, where its cross-section for each volume is 27 μm² per μm³ and ε is 2.1 + 13i for the polarisation that absorbs most. By 5 eV that cross-section has risen further, to 50. The sphere's plasmon needs ε₁ near −3.5 and a small ε₂.", "From 4.35 eV to 5.42 eV, ε₁ is negative for one polarisation and positive for another, and that is the widest of several such stretches. But to count as hyperbolic it has to be larger in size than ε₂ in both, and no such range is 0.05 eV wide. Within that stretch it comes nearest at 4.60 eV, where ε is −3.7 + 13i across c and 5.8 + 15i along c."]}, "run_times": {"this_property": ["r²SCAN single point with independent-particle optics (8 atoms, 784 k-points, 55 empty bands): 41 min on 4 vCPUs (Intel Xeon)."]}}